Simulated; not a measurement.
{"series": "on several surfaces: first GaMe₃ binds at X–H and loses Me as CH₄; and in this step H₂O replaces the grafted group's Me with OH, releasing CH₄", "what_changes": "the surface", "about": "These values are gathered from the members' own records, and the series may have further members that aren't given here. A pair of members is compared in the methods that have both. The methods disagree on it if two put it in opposite orders, each by more than any stated margin, and it's otherwise too close to tell if one is within that margin. Signs are counted likewise. A percentage is null where the mean size is within the margin. Agreement between methods doesn't show that they're right.", "quantities": [{"quantity": "the barrier from the lowest earlier minimum on the surface to the saddle, in eV", "methods_and_checks": ["Plane-wave PAW DFT on slabs in VASP 6.6.1, with no zero-point terms. A learned potential proposed the structures, r²SCAN+rVV10 converged them, and any other method is a single point on those. This sort of step missed our check against measurements. Against 4 measured apparent activation energies, of silanes with silica's OH and of water with Al–CH₃, with zero-point terms added, r²SCAN+rVV10 was off by 0.27 eV on average (31% of their mean size), and too low in 2. On the same structures the error was 0.26 eV (30%) in HSE06-D3(BJ), 0.28 eV (33%) in rev-vdW-DF2, 0.48 eV (56%) in RPBE. Of 5 differences over 0.3 eV between those cases, r²SCAN+rVV10 had the right sign in 3, and was off by 0.45 eV (55%) on average. One reference was measured in supercritical CO₂, and one is our slope through two measured rates. No barrier of a metal precursor, or on a nitride, was checked. As a rough test of energies, one molecule's ligand exchanges in r²SCAN+rVV10 released this share of a whole cycle's measured heat, which includes the film's condensation: 72% for Al₂O₃. These checks, and any counts of repeated searches, are from calculations in our DFT code, another code. On our DFT code's structures for 81 cases, VASP's barriers and energies differed from that code's by a mean 0.016 eV in r²SCAN+rVV10 (1.4% of their mean size), by 0.009 eV or less in HSE06-D3(BJ) and RPBE (under 1%), and by 0.031 eV in rev-vdW-DF2 (3%). In the 38 quickest of 64 cases that were repeated whole, r²SCAN+rVV10's values differed by a median 0.013 eV (1%). But three of those searches ended with another path or site, and had values up to fourfold, or 1.5 eV, apart. RPBE has no dispersion term, so can put a state that dispersion binds, as it does a large adsorbed molecule, far too high. The methods' agreement is therefore also counted without it."], "members": [{"member": "hydroxylated monoclinic HfO₂(-111), with 2.3 terminal OH and 2.3 bridging OH per nm²", "note": "Its own record lists a doubt. It counts from the gas bound at another site.", "r²SCAN+rVV10": 1.22, "HSE06-D3(BJ)": 1.3, "rev-vdW-DF2": 1.21, "RPBE": 1.19}, {"member": "hydroxylated α-Al₂O₃(0001), with 15.3 bridging OH per nm²", "r²SCAN+rVV10": 1.14, "HSE06-D3(BJ)": 1.18, "rev-vdW-DF2": 1.1, "RPBE": 1.09}], "agreement": {"margin": 0.03, "all methods but RPBE": {"on_each_member's_sign": {"agree": 2, "disagree": 0}, "on_each_pair's_order": {"agree": 1, "disagree": 0}}, "all methods": {"on_each_member's_sign": {"agree": 2, "disagree": 0}, "on_each_pair's_order": {"agree": 1, "disagree": 0}}, "HSE06-D3(BJ) against r²SCAN+rVV10": {"on_each_member's_sign": {"agree": 2, "disagree": 0}, "on_each_pair's_order": {"agree": 1, "disagree": 0}, "mean_difference": 0.06, "mean_absolute_difference_as_percent_of_the_mean_size": 5.1, "mean_absolute_difference_in_changes_between_members_as_percent_of_their_mean_size": 50.0}, "rev-vdW-DF2 against r²SCAN+rVV10": {"on_each_member's_sign": {"agree": 2, "disagree": 0}, "on_each_pair's_order": {"agree": 1, "disagree": 0}, "mean_difference": -0.025, "mean_absolute_difference_as_percent_of_the_mean_size": 2.1, "mean_absolute_difference_in_changes_between_members_as_percent_of_their_mean_size": 37.5}, "RPBE against r²SCAN+rVV10": {"on_each_member's_sign": {"agree": 2, "disagree": 0}, "on_each_pair's_order": {"agree": 1, "disagree": 0}, "mean_difference": -0.04, "mean_absolute_difference_as_percent_of_the_mean_size": 3.4, "mean_absolute_difference_in_changes_between_members_as_percent_of_their_mean_size": 25.0}}}, {"quantity": "the largest rise on the whole way from the reactants to the products, any desorption included, in eV", "methods_and_checks": ["Plane-wave PAW DFT on slabs in VASP 6.6.1, with no zero-point terms. A learned potential proposed the structures, r²SCAN+rVV10 converged them, and any other method is a single point on those. This sort of step missed our check against measurements. Against 4 measured apparent activation energies, of silanes with silica's OH and of water with Al–CH₃, with zero-point terms added, r²SCAN+rVV10 was off by 0.27 eV on average (31% of their mean size), and too low in 2. On the same structures the error was 0.26 eV (30%) in HSE06-D3(BJ), 0.28 eV (33%) in rev-vdW-DF2, 0.48 eV (56%) in RPBE. Of 5 differences over 0.3 eV between those cases, r²SCAN+rVV10 had the right sign in 3, and was off by 0.45 eV (55%) on average. One reference was measured in supercritical CO₂, and one is our slope through two measured rates. No barrier of a metal precursor, or on a nitride, was checked. As a rough test of energies, one molecule's ligand exchanges in r²SCAN+rVV10 released this share of a whole cycle's measured heat, which includes the film's condensation: 72% for Al₂O₃. These checks, and any counts of repeated searches, are from calculations in our DFT code, another code. On our DFT code's structures for 81 cases, VASP's barriers and energies differed from that code's by a mean 0.016 eV in r²SCAN+rVV10 (1.4% of their mean size), by 0.009 eV or less in HSE06-D3(BJ) and RPBE (under 1%), and by 0.031 eV in rev-vdW-DF2 (3%). In the 38 quickest of 64 cases that were repeated whole, r²SCAN+rVV10's values differed by a median 0.013 eV (1%). But three of those searches ended with another path or site, and had values up to fourfold, or 1.5 eV, apart. RPBE has no dispersion term, so can put a state that dispersion binds, as it does a large adsorbed molecule, far too high. The methods' agreement is therefore also counted without it."], "members": [{"member": "hydroxylated monoclinic HfO₂(-111), with 2.3 terminal OH and 2.3 bridging OH per nm²", "note": "Its own record lists a doubt. It counts from the gas bound at another site.", "r²SCAN+rVV10": 1.22, "HSE06-D3(BJ)": 1.3, "rev-vdW-DF2": 1.21, "RPBE": 1.19}, {"member": "hydroxylated α-Al₂O₃(0001), with 15.3 bridging OH per nm²", "r²SCAN+rVV10": 1.14, "HSE06-D3(BJ)": 1.18, "rev-vdW-DF2": 1.1, "RPBE": 1.09}], "agreement": {"margin": 0.03, "all methods but RPBE": {"on_each_member's_sign": {"agree": 2, "disagree": 0}, "on_each_pair's_order": {"agree": 1, "disagree": 0}}, "all methods": {"on_each_member's_sign": {"agree": 2, "disagree": 0}, "on_each_pair's_order": {"agree": 1, "disagree": 0}}, "HSE06-D3(BJ) against r²SCAN+rVV10": {"on_each_member's_sign": {"agree": 2, "disagree": 0}, "on_each_pair's_order": {"agree": 1, "disagree": 0}, "mean_difference": 0.06, "mean_absolute_difference_as_percent_of_the_mean_size": 5.1, "mean_absolute_difference_in_changes_between_members_as_percent_of_their_mean_size": 50.0}, "rev-vdW-DF2 against r²SCAN+rVV10": {"on_each_member's_sign": {"agree": 2, "disagree": 0}, "on_each_pair's_order": {"agree": 1, "disagree": 0}, "mean_difference": -0.025, "mean_absolute_difference_as_percent_of_the_mean_size": 2.1, "mean_absolute_difference_in_changes_between_members_as_percent_of_their_mean_size": 37.5}, "RPBE against r²SCAN+rVV10": {"on_each_member's_sign": {"agree": 2, "disagree": 0}, "on_each_pair's_order": {"agree": 1, "disagree": 0}, "mean_difference": -0.04, "mean_absolute_difference_as_percent_of_the_mean_size": 3.4, "mean_absolute_difference_in_changes_between_members_as_percent_of_their_mean_size": 25.0}}}, {"quantity": "the saddle's energy from the gas, in eV", "methods_and_checks": ["Plane-wave PAW DFT on slabs in VASP 6.6.1, with no zero-point terms. A learned potential proposed the structures, r²SCAN+rVV10 converged them, and any other method is a single point on those. This sort of step missed our check against measurements. Against 4 measured apparent activation energies, of silanes with silica's OH and of water with Al–CH₃, with zero-point terms added, r²SCAN+rVV10 was off by 0.27 eV on average (31% of their mean size), and too low in 2. On the same structures the error was 0.26 eV (30%) in HSE06-D3(BJ), 0.28 eV (33%) in rev-vdW-DF2, 0.48 eV (56%) in RPBE. Of 5 differences over 0.3 eV between those cases, r²SCAN+rVV10 had the right sign in 3, and was off by 0.45 eV (55%) on average. One reference was measured in supercritical CO₂, and one is our slope through two measured rates. No barrier of a metal precursor, or on a nitride, was checked. As a rough test of energies, one molecule's ligand exchanges in r²SCAN+rVV10 released this share of a whole cycle's measured heat, which includes the film's condensation: 72% for Al₂O₃. These checks, and any counts of repeated searches, are from calculations in our DFT code, another code. On our DFT code's structures for 81 cases, VASP's barriers and energies differed from that code's by a mean 0.016 eV in r²SCAN+rVV10 (1.4% of their mean size), by 0.009 eV or less in HSE06-D3(BJ) and RPBE (under 1%), and by 0.031 eV in rev-vdW-DF2 (3%). In the 38 quickest of 64 cases that were repeated whole, r²SCAN+rVV10's values differed by a median 0.013 eV (1%). But three of those searches ended with another path or site, and had values up to fourfold, or 1.5 eV, apart. RPBE has no dispersion term, so can put a state that dispersion binds, as it does a large adsorbed molecule, far too high. The methods' agreement is therefore also counted without it."], "members": [{"member": "hydroxylated monoclinic HfO₂(-111), with 2.3 terminal OH and 2.3 bridging OH per nm²", "note": "Its own record lists a doubt.", "r²SCAN+rVV10": -0.21, "HSE06-D3(BJ)": -0.03, "rev-vdW-DF2": -0.07, "RPBE": 0.45}, {"member": "hydroxylated α-Al₂O₃(0001), with 15.3 bridging OH per nm²", "r²SCAN+rVV10": 0.36, "HSE06-D3(BJ)": 0.52, "rev-vdW-DF2": 0.42, "RPBE": 0.85}], "agreement": {"margin": 0.03, "all methods but RPBE": {"on_each_member's_sign": {"agree": 1, "disagree": 0, "too_close_to_tell": 1}, "on_each_pair's_order": {"agree": 1, "disagree": 0}}, "all methods": {"on_each_member's_sign": {"agree": 1, "disagree": 1}, "on_each_pair's_order": {"agree": 1, "disagree": 0}}, "HSE06-D3(BJ) against r²SCAN+rVV10": {"on_each_member's_sign": {"agree": 1, "disagree": 0, "too_close_to_tell": 1}, "on_each_pair's_order": {"agree": 1, "disagree": 0}, "mean_difference": 0.17, "mean_absolute_difference_as_percent_of_the_mean_size": 59.6, "mean_absolute_difference_in_changes_between_members_as_percent_of_their_mean_size": 3.5}, "rev-vdW-DF2 against r²SCAN+rVV10": {"on_each_member's_sign": {"agree": 2, "disagree": 0}, "on_each_pair's_order": {"agree": 1, "disagree": 0}, "mean_difference": 0.1, "mean_absolute_difference_as_percent_of_the_mean_size": 35.1, "mean_absolute_difference_in_changes_between_members_as_percent_of_their_mean_size": 14.0}, "RPBE against r²SCAN+rVV10": {"on_each_member's_sign": {"agree": 1, "disagree": 1}, "on_each_pair's_order": {"agree": 1, "disagree": 0}, "mean_difference": 0.575, "mean_absolute_difference_as_percent_of_the_mean_size": 201.8, "mean_absolute_difference_in_changes_between_members_as_percent_of_their_mean_size": 29.8}}}, {"quantity": "the adsorption energy, in eV", "methods_and_checks": ["Plane-wave PAW DFT on slabs in VASP 6.6.1, with no zero-point terms. A learned potential proposed the structures, r²SCAN+rVV10 converged them, and any other method is a single point on those. This sort of step missed our check against measurements. Against 4 measured apparent activation energies, of silanes with silica's OH and of water with Al–CH₃, with zero-point terms added, r²SCAN+rVV10 was off by 0.27 eV on average (31% of their mean size), and too low in 2. On the same structures the error was 0.26 eV (30%) in HSE06-D3(BJ), 0.28 eV (33%) in rev-vdW-DF2, 0.48 eV (56%) in RPBE. Of 5 differences over 0.3 eV between those cases, r²SCAN+rVV10 had the right sign in 3, and was off by 0.45 eV (55%) on average. One reference was measured in supercritical CO₂, and one is our slope through two measured rates. No barrier of a metal precursor, or on a nitride, was checked. As a rough test of energies, one molecule's ligand exchanges in r²SCAN+rVV10 released this share of a whole cycle's measured heat, which includes the film's condensation: 72% for Al₂O₃. These checks, and any counts of repeated searches, are from calculations in our DFT code, another code. On our DFT code's structures for 81 cases, VASP's barriers and energies differed from that code's by a mean 0.016 eV in r²SCAN+rVV10 (1.4% of their mean size), by 0.009 eV or less in HSE06-D3(BJ) and RPBE (under 1%), and by 0.031 eV in rev-vdW-DF2 (3%). In the 38 quickest of 64 cases that were repeated whole, r²SCAN+rVV10's values differed by a median 0.013 eV (1%). But three of those searches ended with another path or site, and had values up to fourfold, or 1.5 eV, apart. RPBE has no dispersion term, so can put a state that dispersion binds, as it does a large adsorbed molecule, far too high. The methods' agreement is therefore also counted without it."], "members": [{"member": "hydroxylated monoclinic HfO₂(-111), with 2.3 terminal OH and 2.3 bridging OH per nm²", "note": "Its own record lists a doubt.", "r²SCAN+rVV10": -1.43, "HSE06-D3(BJ)": -1.34, "rev-vdW-DF2": -1.27, "RPBE": -0.73}, {"member": "hydroxylated α-Al₂O₃(0001), with 15.3 bridging OH per nm²", "note": "In its adsorbed state a bond of the surface's own has already changed.", "r²SCAN+rVV10": -0.78, "HSE06-D3(BJ)": -0.66, "rev-vdW-DF2": -0.68, "RPBE": -0.24}], "agreement": {"margin": 0.03, "all methods but RPBE": {"on_each_member's_sign": {"agree": 2, "disagree": 0}, "on_each_pair's_order": {"agree": 1, "disagree": 0}}, "all methods": {"on_each_member's_sign": {"agree": 2, "disagree": 0}, "on_each_pair's_order": {"agree": 1, "disagree": 0}}, "HSE06-D3(BJ) against r²SCAN+rVV10": {"on_each_member's_sign": {"agree": 2, "disagree": 0}, "on_each_pair's_order": {"agree": 1, "disagree": 0}, "mean_difference": 0.105, "mean_absolute_difference_as_percent_of_the_mean_size": 9.5, "mean_absolute_difference_in_changes_between_members_as_percent_of_their_mean_size": 4.6}, "rev-vdW-DF2 against r²SCAN+rVV10": {"on_each_member's_sign": {"agree": 2, "disagree": 0}, "on_each_pair's_order": {"agree": 1, "disagree": 0}, "mean_difference": 0.13, "mean_absolute_difference_as_percent_of_the_mean_size": 11.8, "mean_absolute_difference_in_changes_between_members_as_percent_of_their_mean_size": 9.2}, "RPBE against r²SCAN+rVV10": {"on_each_member's_sign": {"agree": 2, "disagree": 0}, "on_each_pair's_order": {"agree": 1, "disagree": 0}, "mean_difference": 0.62, "mean_absolute_difference_as_percent_of_the_mean_size": 56.1, "mean_absolute_difference_in_changes_between_members_as_percent_of_their_mean_size": 24.6}}}, {"quantity": "the reaction energy, in eV", "methods_and_checks": ["Plane-wave PAW DFT on slabs in VASP 6.6.1, with no zero-point terms. A learned potential proposed the structures, r²SCAN+rVV10 converged them, and any other method is a single point on those. This sort of step missed our check against measurements. Against 4 measured apparent activation energies, of silanes with silica's OH and of water with Al–CH₃, with zero-point terms added, r²SCAN+rVV10 was off by 0.27 eV on average (31% of their mean size), and too low in 2. On the same structures the error was 0.26 eV (30%) in HSE06-D3(BJ), 0.28 eV (33%) in rev-vdW-DF2, 0.48 eV (56%) in RPBE. Of 5 differences over 0.3 eV between those cases, r²SCAN+rVV10 had the right sign in 3, and was off by 0.45 eV (55%) on average. One reference was measured in supercritical CO₂, and one is our slope through two measured rates. No barrier of a metal precursor, or on a nitride, was checked. As a rough test of energies, one molecule's ligand exchanges in r²SCAN+rVV10 released this share of a whole cycle's measured heat, which includes the film's condensation: 72% for Al₂O₃. These checks, and any counts of repeated searches, are from calculations in our DFT code, another code. On our DFT code's structures for 81 cases, VASP's barriers and energies differed from that code's by a mean 0.016 eV in r²SCAN+rVV10 (1.4% of their mean size), by 0.009 eV or less in HSE06-D3(BJ) and RPBE (under 1%), and by 0.031 eV in rev-vdW-DF2 (3%). In the 38 quickest of 64 cases that were repeated whole, r²SCAN+rVV10's values differed by a median 0.013 eV (1%). But three of those searches ended with another path or site, and had values up to fourfold, or 1.5 eV, apart. RPBE has no dispersion term, so can put a state that dispersion binds, as it does a large adsorbed molecule, far too high. The methods' agreement is therefore also counted without it."], "members": [{"member": "hydroxylated monoclinic HfO₂(-111), with 2.3 terminal OH and 2.3 bridging OH per nm²", "note": "Its own record lists a doubt.", "r²SCAN+rVV10": -1.75, "HSE06-D3(BJ)": -1.59, "rev-vdW-DF2": -1.63, "RPBE": -1.56}, {"member": "hydroxylated α-Al₂O₃(0001), with 15.3 bridging OH per nm²", "r²SCAN+rVV10": -1.19, "HSE06-D3(BJ)": -1.08, "rev-vdW-DF2": -1.13, "RPBE": -1.11}], "agreement": {"margin": 0.03, "all methods but RPBE": {"on_each_member's_sign": {"agree": 2, "disagree": 0}, "on_each_pair's_order": {"agree": 1, "disagree": 0}}, "all methods": {"on_each_member's_sign": {"agree": 2, "disagree": 0}, "on_each_pair's_order": {"agree": 1, "disagree": 0}}, "HSE06-D3(BJ) against r²SCAN+rVV10": {"on_each_member's_sign": {"agree": 2, "disagree": 0}, "on_each_pair's_order": {"agree": 1, "disagree": 0}, "mean_difference": 0.135, "mean_absolute_difference_as_percent_of_the_mean_size": 9.2, "mean_absolute_difference_in_changes_between_members_as_percent_of_their_mean_size": 8.9}, "rev-vdW-DF2 against r²SCAN+rVV10": {"on_each_member's_sign": {"agree": 2, "disagree": 0}, "on_each_pair's_order": {"agree": 1, "disagree": 0}, "mean_difference": 0.09, "mean_absolute_difference_as_percent_of_the_mean_size": 6.1, "mean_absolute_difference_in_changes_between_members_as_percent_of_their_mean_size": 10.7}, "RPBE against r²SCAN+rVV10": {"on_each_member's_sign": {"agree": 2, "disagree": 0}, "on_each_pair's_order": {"agree": 1, "disagree": 0}, "mean_difference": 0.135, "mean_absolute_difference_as_percent_of_the_mean_size": 9.2, "mean_absolute_difference_in_changes_between_members_as_percent_of_their_mean_size": 19.6}}}]}